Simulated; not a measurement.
{"formula": "Ta4Zn3", "space_group": "P6/mmm", "property": "optical response and colour of a metal", "method": {"name": "r²SCAN", "program": "dft", "known_error": "In our tests on 21 metals, its reflectance near 633 nm missed the measured one by 4 percentage points in the median, but by 19 to 28 in copper, TiN and AuAl₂, and in an earlier test by 38 in VN."}, "notes": ["The spectrum is that of independent particles, without local fields or spin–orbit coupling. The free electrons' damping isn't calculated, but taken as 0.1 eV. The transitions between bands are smeared by 0.1 eV, and their lifetimes, which would smooth peaks and dips, are left out.", "A reflectance is a flat surface's at normal incidence, and the colour is that of its mirror reflection in daylight. They and ε are means over polarisations. The film is free-standing and has that mean ε, and the sunlight is AM1.5G. The sphere is far smaller than the wavelength, and a value for a range is a mean over photon energy.", "The lowest plasmon is taken as the first energy at which ε₁ rises through zero with an ε₂ under 2, or under 5 if that zero is sharp. The strongest peak of energy loss can lie far higher. Over 8 eV ε₁ often grazes zero, so the plasmon can be many eV wide, and another zero could have counted. Its energy hasn't been tested against measurement."], "structure": {"cell": {"a": 5.019, "c": 5.1}, "sites": [["Ta", "2c", "1/3", "2/3", 0], ["Ta", "2e", 0, 0, 0.2392], ["Zn", "3g", 0.5, 0, 0.5]], "relaxed_in": "r²SCAN", "starting_structure": "a calculated one, made by putting other elements into a structure from the Materials Project or the Crystallography Open Database and relaxing it with the learned potential PET-OMat"}, "values": {"unscreened_plasma_energy_of_free_electrons_eV": 4.04, "least_unscreened_plasma_energy_over_polarisations_eV": 3.36, "polarisation_of_plasmon_and_onset": "along c", "lowest_plasmon_eV": 17.71, "interband_onset_eV": null, "reflectance_percent": {"450 nm": 58, "550 nm": 58, "633 nm": 56, "650 nm": 56}, "permittivity_at_633_nm": {"ε1": 0.33, "ε2": 24}, "interband_ε2": {"0.5 eV": 63, "0.75 eV": 44, "1 eV": 41, "1.25 eV": 44, "1.5 eV": 30, "2 eV": 24, "3 eV": 13, "5 eV": 10}, "colour_CIELAB": {"L*": 80, "a*": -2, "b*": 0, "C*": 2}, "sunlight_absorbed_by_an_opaque_piece_percent": 39, "daylight_through_a_10_nm_film_percent": 18, "width_of_hyperbolic_range_eV": 0.0, "absorption_of_a_small_sphere_in_water_um2_per_um3": {"400 to 700 nm": 14, "700 to 1350 nm": 4.3}, "mean_interband_ε2_from_800_to_2500_nm": 43}, "ground_state": {"method": "r²SCAN", "program": "dft", "energy_above_hull_meV_per_atom": 0, "magnetic_order": "none"}, "notes_on_the_results": {"notes": ["The DFT code found the electrons' ground state again for the spectrum, with its own PAW datasets, at the structure that an earlier build had relaxed. The spectrum's ε₁ includes, at each photon energy, the part from the empty bands above those that are summed, and from the atoms' cores where their datasets allow that.", "The free electrons' plasma energy is 4.04 eV (3.4 across c and 5.1 along c). The plasmon is given for light polarised along c, where the crystal conducts best. That polarisation's ε₁ first rises through zero at 0.83 eV, but with an ε₂ of 35 that is too damped to count as a plasmon. The lowest zero that is sharp, or has little loss, is the plasmon at 17.71 eV.", "Up to 8 eV, the mean ε₂ of the transitions between bands has a local peak of 11 at 7.3 eV. For light polarised along c, the ε₂ of the transitions between bands is already over 1 at 0.3 eV, the lowest energy that is looked at, so no onset is given. A clear window, in which it stays under 1 just above the plasmon, is looked for only where the plasmon lies under 5 eV.", "At 633 nm, by axis, ε is 3.1 + 21i across c and −5.1 + 28i along c. Depending on the polarisation, it reflects 53% across c and 62% along c, a contrast of 10 points by the unrounded values.", "The absorption of a small sphere of it in water has no strong, clear peak between 0.5 and 5 eV, but rises to 43 μm² per μm³ by 5 eV. The sphere's plasmon needs ε₁ near −3.5 and a small ε₂.", "From 5.03 eV to 6.83 eV, ε₁ is negative for one polarisation and positive for another, and that is the widest of several such stretches. But to count as hyperbolic it has to be larger in size than ε₂ in both, and no such range is 0.05 eV wide. Within that stretch it comes nearest at 5.64 eV, where ε is 3.1 + 7.7i across c and −4.7 + 11i along c."]}, "run_times": {"this_property": ["r²SCAN single point with independent-particle optics (7 atoms, 9×9×9 k-mesh, 55 empty bands, k·p interpolation between the k-points): 21 s on 16 vCPUs (Intel Xeon)."]}}